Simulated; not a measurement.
{"formula": "Sr2La2Cr3MoO12", "space_group": "C2/m", "property": "surface energy and band edges", "of": {"face": "(1 1 -3)", "termination": "4 O, with O at 0.98 Å beneath it as cut"}, "method": {"name": "r²SCAN+U (U = 1 eV on Cr and 2.7 eV on Mo) on a slab, with HSE06 for the band edges that are marked so", "program": "dft", "known_error": "Magnets with a gap are untested, and on ten faces of other crystals ionisation energies were on average 0.8 eV too low in r²SCAN and 0.4 eV off in HSE06, and up to 1.7 and 1.1 too low. No slab in those tests had a U."}, "notes": ["The slab was started in the crystal's magnetic order, and no other was tried at the face.", "The moments are sizes, for each element's outermost atoms, however deep those lie. Each is within a sphere whose radius is about 0.4 of its atom's shortest bond, so a change in that bond at the face changes the value by that alone.", "The cut breaks 13.9 Sr–O (2.56 to 3.08 Å), 11.6 La–O (2.59 to 2.99 Å), 6.9 Cr–O (1.94 to 2.02 Å) and 2.3 Mo–O (2.00 Å) bonds per nm², for the two new faces together.", "In the slab's middle, the orbitals that have a U started from the crystal's own filling. Near its faces they went on from a thinner slab's, which had started from that too. The free atoms were slightly shaken. The outer ions' other fillings weren't searched, and one may lie lower.", "The slab is bare and stoichiometric. A learned potential (PET-OMat) chose its cut and starting positions, from which r²SCAN+U relaxed it, with its middle held. A reconstruction may have been missed.", "The remaining notes are on the crystal's structure and ground state.", "The gap in r²SCAN+U may be too narrow, but a U on Mo or W can also open a gap in a crystal that is really a metal.", "r²SCAN+U can choose the wrong magnetic order, or give one to a crystal that really has none."], "caution": "Some of these results are doubtful; see the notes after them.", "values": {"surface_energy_J_per_m2": 1.44, "ionisation_energy_eV": 5.0, "electron_affinity_eV": 3.97, "ionisation_energy_hse06_eV": 5.2, "electron_affinity_hse06_eV": 3.77, "gap_at_face_eV": 1.03, "tensile_surface_stress_averaged_over_directions_N_per_m": 0.6, "outer_atoms_move_out_from_slab_middle_A": {"O": {"least": -0.24, "greatest": -0.02}}, "moment_within_spheres_of_topmost_atoms_μB": {"Cr": 2.25, "Mo": 0.41}, "their_moment_within_spheres_in_the_crystal_μB": {"Cr": 2.34, "Mo": 0.47}}, "structure": {"cell": {"a": 9.51, "b": 5.531, "c": 9.539, "beta": 108.16}, "sites": [["Sr", "4i", 0.1213, 0, 0.3649], ["La", "4i", 0.3765, 0, 0.1199], ["Cr", "2a", 0, 0, 0], ["Cr", "4i", 0.2516, 0, 0.7529], ["Mo", "2d", 0, 0.5, 0.5], ["O", "4i", 0.1584, 0, 0.9074], ["O", "4i", 0.352, 0, 0.5952], ["O", "8j", 0.1059, 0.2566, 0.1371], ["O", "8j", 0.1128, 0.2545, 0.6454]], "relaxed_in": "r²SCAN+U (U = 1 eV on Cr and 2.7 eV on Mo)", "starting_structure": "a calculated one from the Materials Project", "slab": {"atoms": 120, "thickness_A": 16.5, "surface_cell": {"a": 5.5, "b": 15.72, "gamma": 89.7}}}, "ground_state": {"method": "r²SCAN+U", "program": "dft", "energy_above_hull_meV_per_atom": 6, "magnetic_order": "ferrimagnetic"}, "notes_on_the_results": {"notes": ["In HSE06 the crystal and the slab may have their open shells in different states, so its band edges are less sure.", "The surface stress isn't converged with thickness: a thinner slab gives 0.1 N/m."]}, "run_times": {"this_property": ["The learned potential PET-OMat, first guess at the structure, which DFT may not use (20 atoms): 11 s on 4 vCPUs (AMD EPYC).", "The learned potential PET-OMat, screening and relaxations of candidate slabs, 3 runs (at most 96 atoms): from 1.9 min (1 face) to 5.2 min (15 faces) on 16 vCPUs, summing to 10 min.", "r²SCAN+U relaxation in a fixed cell, 12 runs (spin-polarised): from 41 s (20 atoms, 72 k-points, 6 steps) to 11 min (120 atoms, 8 k-points, cell with vacuum, 7 steps) on 16 vCPUs (AMD EPYC), summing to 52 min.", "r²SCAN+U relaxation in a fixed cell (100 atoms, 28 k-points, spin-polarised, cell with vacuum, 10 steps): 20 min on 32 vCPUs (AMD EPYC).", "r²SCAN+U single point, 22 runs (spin-polarised): from 19 s (20 atoms, 72 k-points) to 22 min (120 atoms, 12 k-points, cell with vacuum) on 16 vCPUs, summing to 1.7 h.", "r²SCAN+U single point (20 atoms, 48 k-points, spin-polarised): 24 s on 4 vCPUs (AMD EPYC).", "r²SCAN+U single point, 4 runs (60 k-points, spin-polarised, cell with vacuum): from 11 min to 70 min (both of those: 100 atoms) on 32 vCPUs, summing to 2.6 h.", "r²SCAN+U single point with band energies, 2 runs (120 atoms, 12 k-points, bands at 22 k-points, spin-polarised, cell with vacuum): 11 to 13 min each on 16 vCPUs (AMD EPYC).", "r²SCAN+U single point with band energies (20 atoms, 36 k-points, bands at 1 k-point, spin-polarised): 20 s on 4 vCPUs (AMD EPYC).", "HSE06 single point with band energies, 2 runs (20 atoms, 36 k-points, bands at 2 k-points, spin-polarised): 61 to 63 s each on 16 vCPUs (AMD EPYC).", "PBEsol+U single point, 2 runs (20 atoms, 15 k-points, spin-polarised): 10 to 15 s each on 4 vCPUs (AMD EPYC).", "PBEsol+U search for the lowest filling of the orbitals (20 atoms, 15 k-points, spin-polarised, light settings): 93 s on 4 vCPUs (AMD EPYC).", "HSE06 single point, 2 runs (80 atoms, 6 k-points, spin-polarised, cell with vacuum): 2.3 to 3.7 h each on 32 vCPUs (Intel Xeon).", "HSE06 single point, unfinished (60 atoms, 12 k-points, spin-polarised, cell with vacuum): 10 h on 16 vCPUs (AMD EPYC).", "Together these used 499 vCPU-hours.", "These runs were for 6 cuts of its faces together."]}}